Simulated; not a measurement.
{"formula": "Rb3P", "space_group": "P6_3/mmc", "property": "spin–orbit splittings at the band edges", "method": {"name": "r²SCAN with spin–orbit coupling", "program": "dft", "known_error": "In our tests on 11 semiconductors with no atom heavier than tellurium, r²SCAN's split-off energies were typically 5% under the measured ones (in Carrier and Wei, arXiv:cond-mat/0403409), while its gaps are usually too narrow, and its spin splittings have had only one test against measurement (Sakano et al., arXiv:1205.3005)."}, "notes": ["The bands, and so the gap, were made self-consistent with spin–orbit coupling, with no atom moved.", "The crystal has an inversion, which with time reversal keeps every level twofold, so no band's spins are split."], "caution": "The crystal's structure or ground state is in some doubt; see the notes after the results.", "structure": {"cell": {"a": 5.908, "c": 10.427}, "sites": [["Rb", "2b", 0, 0, 0.25], ["Rb", "4f", "1/3", "2/3", 0.5814], ["P", "2c", "1/3", "2/3", 0.25]], "relaxed_in": "r²SCAN+rVV10", "starting_structure": "a calculated one from the Alexandria database"}, "values": {"r²SCAN_gap_without_the_coupling_eV": 0.25, "r²SCAN_gap_with_the_coupling_eV": 0.25, "valence_top_at": "M", "conduction_bottom_at": "Γ", "valence_spin_splitting_meV": 0, "valence_spin_splitting_coefficient_α_eV_Å": 0, "conduction_spin_splitting_meV": 0, "conduction_spin_splitting_coefficient_α_eV_Å": 0}, "ground_state": {"method": "r²SCAN+rVV10", "program": "dft", "energy_above_hull_meV_per_atom": 0, "magnetic_order": "none"}, "notes_on_the_results": {"notes": ["Without the coupling, neither edge is a threefold level that lies clear of the other bands, so no split-off energy is given.", "The remaining notes are on the crystal's structure and ground state.", "In r²SCAN+rVV10, a gap as narrow as this crystal's is often half the real one, or less."]}, "run_times": {"this_property": ["r²SCAN single point, 2 runs (8 atoms): 5 s (48 k-points) and 9 s (196 k-points) on 4 vCPUs (AMD EPYC).", "r²SCAN single point with band energies, 2 runs (8 atoms, 81 k-points): 8 s (bands at 18 k-points) and 15 s (bands at 57 k-points) on 4 vCPUs (Intel Xeon).", "r²SCAN+SOC single point with band energies (8 atoms, 75 k-points, with a search for the band edges over many further k-points): 8 s on 16 vCPUs (Intel Xeon).", "Together these used 4.6 vCPU-minutes."]}}